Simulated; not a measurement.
{"formula": "Sr2SnBi4", "space_group": "P-4m2", "property": "Bader charges", "method": {"name": "r²SCAN+rVV10, with Bader's analysis of the density", "program": "our DFT code", "known_error": "In our tests on over 100 crystals, our DFT code's and VASP's mean charges of an element differed by 0.01 e in the median, and by about 0.3 e at most, in perchlorates, where our DFT code's match a calculation with all the electrons."}, "notes": ["Sites are numbered by element in the order of the structure's list, and are given only where an element's atoms differ by 0.05 e or more.", "A Bader charge is not an oxidation state: in a salt it's usually smaller, and in an alloy it also counts how the atoms share the space.", "Our own script averages the atoms' charges, and gives any maximum of the density on a bond between two like atoms of a non-metal or metalloid to those atoms.", "Electrons between the atoms, as in an electride, count as an atom's unless the density has a maximum there.", "The values leave out spin–orbit coupling."], "values": {"mean_charges_e": {"Sr": 1.36, "Sn": -0.04, "Bi": -0.67}, "charges_of_unlike_sites_e": {"Bi1": -0.58, "Bi2": -0.6, "Bi3": -0.75}, "mean_basin_volumes_Å3": {"Sr": 20.7, "Sn": 33.0, "Bi": 41.5}}, "structure": {"cell": {"a": 4.633, "c": 11.199}, "sites": [["Sr", "2g", 0, 0.5, 0.2608], ["Sn", "1a", 0, 0, 0], ["Bi", "1c", 0.5, 0.5, 0.5], ["Bi", "1d", 0, 0, 0.5], ["Bi", "2g", 0, 0.5, 0.8326]], "relaxed_in": "r²SCAN+rVV10", "starting_structure": "a calculated one from the Alexandria database"}, "ground_state": {"method": "r²SCAN+rVV10", "program": "our DFT code", "energy_above_hull_meV_per_atom": 80, "magnetic_order": "none"}, "notes_on_the_results": {"notes": ["The remaining notes are on the crystal's structure and ground state.", "Spin–orbit coupling takes the ground state's density of states at the Fermi level from 0.29 to 0.38 per eV per atom."]}, "run_times": {"this_property": ["Our DFT code, r²SCAN+rVV10 single point with Bader charges (7 atoms, 384 k-points): 44 s on 4 vCPUs (Intel Xeon)."]}}